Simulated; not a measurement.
{"formula": "AlW2MoO8", "space_group": "P2/c", "property": "band gap", "method": {"name": "HSE06, without phonons or spin–orbit coupling", "program": "dft", "known_error": "In our one test on a magnet of a 4d or 5d metal HSE06's gap was about 2 eV wider than the measured one, and in 44 magnetic insulators of 3d metals it missed by 0.7 eV on average."}, "notes": ["Whether the gap is direct is judged in the zone of the magnetic cell, which is twice as large as the crystal's primitive cell and folds its bands.", "Spin–orbit coupling, which is left out, may change this gap.", "An atomic sphere holds only a third to three quarters of a 4d or 5d ion's spin.", "The remaining notes are on the crystal's structure and ground state.", "The gap in r²SCAN+U may be too narrow, but a U on Mo or W can also open a gap in a crystal that is really a metal.", "The magnetic orders were compared without spin–orbit coupling, which is strong on W, and can change which is lowest.", "r²SCAN+U can choose the wrong magnetic order, or give one to a crystal that really has none."], "caution": "Some of these results are doubtful; see the notes after them.", "structure": {"cell": {"a": 5.115, "b": 5.579, "c": 10.339, "beta": 118.26}, "sites": [["Al", "2e", 0, 0.166, 0.25], ["W", "4g", 0.2576, 0.3404, 0.0026], ["Mo", "2f", 0.5, 0.8625, 0.25], ["O", "4g", 0.1916, 0.3867, 0.6066], ["O", "4g", 0.1984, 0.1351, 0.1392], ["O", "4g", 0.2546, 0.1167, 0.8688], ["O", "4g", 0.3023, 0.3773, 0.3807]], "relaxed_in": "r²SCAN+U (U = 3 eV on W and 2.7 eV on Mo)", "starting_structure": "a calculated one from the Alexandria database"}, "values": {"band_gap_eV": 1.55, "gap_type": "indirect, but nearly direct", "least_direct_gap_eV": 1.57, "band_gap_with_spin_orbit_eV": null, "sizes_of_the_largest_moments_within_atomic_spheres_μB": {"Mo": 1.62, "W": 0.35}}, "ground_state": {"method": "r²SCAN+U", "program": "dft", "energy_above_hull_meV_per_atom": 66, "band_gap_eV": 1.8, "band_gap_with_spin_orbit_eV": 1.78, "magnetic_order": "antiferromagnetic"}, "notes_on_the_results": {"notes": ["HSE06 can hold up moments and open a false gap in a compound of a 4d or 5d metal that is really a metal, as many ruthenates and molybdates are.", "HSE06 with spin–orbit coupling isn't set up here for magnets. The change that the coupling makes in r²SCAN+U would leave a gap of 1.52 eV, but what it does to this partly filled shell there needn't hold in HSE06.", "The remaining notes are on the crystal's structure and ground state.", "A U works against bonds between atoms of Mo or W, and favours moments in their place. In this crystal, atoms of Mo or W have moments, and their polyhedra share edges or faces. Not all such neighbours really bond. But if these do, their moments, their couplings and the gap may be false, and a form with shorter bonds may be more stable. An oxide may also seem much more stable than it is: of 36 with such moments, the U lowered the energy above the hull in 28, and by over 100 meV per atom in 11."]}, "run_times": {"this_property": ["HSE06 single point with band energies, 2 runs (48 atoms, 16 k-points, bands at 7 k-points, spin-polarised): 77 s to 1.8 min each on 32 vCPUs (AMD EPYC).", "PBEsol+U single point, 2 runs (48 atoms, 6 k-points, spin-polarised): 13 to 18 s each on 4 vCPUs (AMD EPYC).", "PBEsol+U search for the lowest filling of the orbitals (48 atoms, 6 k-points, spin-polarised, light settings): 3.6 min on 4 vCPUs (AMD EPYC).", "Together these used 1.9 vCPU-hours."]}}